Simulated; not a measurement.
{"formula": "Na6RuF12", "space_group": "P-1", "property": "Bader charges", "method": {"name": "r²SCAN, with Bader's analysis of the density", "program": "our DFT code", "known_error": "In our tests on over 100 crystals, our DFT code's and VASP's mean charges of an element differed by 0.01 e in the median, and by about 0.3 e at most, in perchlorates, where our DFT code's match a calculation with all the electrons."}, "notes": ["Sites are numbered by element in the order of the structure's list, and are given only where an element's atoms differ by 0.05 e or more.", "A Bader charge is not an oxidation state: in a salt it's usually smaller, and in an alloy it also counts how the atoms share the space.", "Our own script averages the atoms' charges, and gives any maximum of the density on a bond between two like atoms of a non-metal or metalloid to those atoms.", "The remaining notes are on the crystal's structure and ground state.", "r²SCAN can choose the wrong magnetic order, or give one to a crystal that really has none."], "caution": "The crystal's structure or ground state is in some doubt; see the notes after the results.", "values": {"mean_charges_e": {"Na": 0.9, "Ru": 2.54, "F": -0.66}, "charges_of_unlike_sites_e": {"F1": -0.59, "F2": -0.58, "F3": -0.88, "F4": -0.59, "F5": -0.84, "F6": -0.49}, "mean_basin_volumes_Å3": {"Na": 8.5, "Ru": 9.3, "F": 16.2}}, "structure": {"cell": {"a": 6.225, "b": 6.259, "c": 6.953, "alpha": 73.63, "beta": 83.84, "gamma": 89.57}, "sites": [["Na", "2i", 0.1069, 0.3585, 0.3822], ["Na", "2i", 0.3521, 0.639, 0.8436], ["Na", "2i", 0.4642, 0.7457, 0.353], ["Ru", "1a", 0, 0, 0], ["F", "2i", 0.0188, 0.2726, 0.0591], ["F", "2i", 0.059, 0.8658, 0.2645], ["F", "2i", 0.2357, 0.5212, 0.6007], ["F", "2i", 0.2949, 0.0161, 0.9091], ["F", "2i", 0.3566, 0.5511, 0.1655], ["F", "2i", 0.4122, 0.1078, 0.4051]], "relaxed_in": "r²SCAN", "starting_structure": "a calculated one from the Alexandria database"}, "ground_state": {"method": "r²SCAN", "program": "our DFT code", "energy_above_hull_meV_per_atom": 56, "magnetic_order": "ferromagnetic", "kind_of_order_is_decided_in_this_method": false}, "notes_on_the_results": {"notes": ["The remaining notes are on the crystal's structure and ground state.", "The crystal's relaxation began in space group R-3 with 19 atoms in the primitive cell, and didn't keep that symmetry.", "The magnetic order is undecided, since the lowest states are too close to rank with confidence.", "Without a U, the gap in r²SCAN of a compound with moments on an open d shell can be several times too narrow.", "The ground state leaves out spin–orbit coupling, which is strong on Ru, and can change or remove the moments, and with them the order and any gap."]}, "run_times": {"this_property": ["Our DFT code, r²SCAN single point with Bader charges (19 atoms, 150 k-points, spin-polarised): 77 s on 16 vCPUs (Intel Xeon)."]}}